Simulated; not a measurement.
{"formula": "VCr14Mn", "space_group": "Cmmm", "property": "electric field gradients and quadrupole couplings", "method": {"name": "r²SCAN", "program": "dft", "known_error": "In our tests on 74 crystals, none a known magnet or with a U, 83 quadrupole couplings lay typically 10% from the measured ones, but small ones can be far off, and in four salts with nearly degenerate d orbitals Fe's Mössbauer splittings were mostly 1.6 to 3 times too large."}, "notes": ["The gradients are for atoms at rest. Vzz is the tensor's principal value of largest size. A coupling is the size of eQVzz/h, for the isotope's tabulated quadrupole moment Q (Stone, IAEA, INDC(NDS)-0833, 2021). A site's number counts its element's sites in the structure's order.", "The gradients are those of the magnetic state, whose order, uneven filling of the orbitals or slight distortion can give a site a gradient or an asymmetry that the structure's symmetry forbids. Where it makes a site's atoms differ, the largest is given. An NQR line leaves out the hyperfine field of that order, which would split it.", "The remaining notes are on the crystal's structure and ground state.", "r²SCAN puts the magnetic metals Cr, Fe and Co too low in energy beside many of their compounds, so one that has been made can seem unstable, most of all where that element is among its competing phases.", "r²SCAN can give a metal moments that are too large, or that the real one lacks, and can choose the wrong order.", "r²SCAN's large moments on Cr made several metals' volumes over 5% too large in our tests."], "caution": "Some of these results are doubtful; see the notes after them.", "structure": {"cell": {"a": 5.929, "b": 8.386, "c": 8.387}, "sites": [["V", "2a", 0, 0, 0], ["Cr", "2c", 0.5, 0, 0.5], ["Cr", "2d", 0, 0, 0.5], ["Cr", "4e", 0.25, 0.25, 0], ["Cr", "4f", 0.25, 0.25, 0.5], ["Cr", "8n", 0, 0.2514, 0.2504], ["Cr", "8o", 0.249, 0, 0.2507], ["Mn", "2b", 0.5, 0, 0]], "relaxed_in": "r²SCAN", "starting_structure": "a calculated one from the Alexandria database"}, "values": {"sites": {"V": {"Vzz_1e21_V_per_m2": 1.46, "asymmetry": 0.22, "Vzz_axis": "along a", "isotope": "51V", "quadrupole_coupling_size_MHz": 1.84, "highest_NQR_line_MHz": 0.392}, "Cr1": {"Vzz_1e21_V_per_m2": 0.44, "asymmetry": 0.49, "isotope": "53Cr", "quadrupole_coupling_size_MHz": 1.58, "highest_NQR_line_MHz": 0.822}, "Cr2": {"Vzz_1e21_V_per_m2": -0.43, "asymmetry": 0.62, "isotope": "53Cr", "quadrupole_coupling_size_MHz": 1.54, "highest_NQR_line_MHz": 0.819}, "Cr3": {"Vzz_1e21_V_per_m2": -0.44, "asymmetry": 0.55, "isotope": "53Cr", "quadrupole_coupling_size_MHz": 1.6, "highest_NQR_line_MHz": 0.84}, "Cr4": {"Vzz_1e21_V_per_m2": 0.4, "asymmetry": 0.67, "isotope": "53Cr", "quadrupole_coupling_size_MHz": 1.46, "highest_NQR_line_MHz": 0.785}, "Cr5": {"Vzz_1e21_V_per_m2": 1.5, "asymmetry": 0.86, "isotope": "53Cr", "quadrupole_coupling_size_MHz": 5.43, "highest_NQR_line_MHz": 3.03}, "Cr6": {"Vzz_1e21_V_per_m2": -0.39, "asymmetry": 0.92, "isotope": "53Cr", "quadrupole_coupling_size_MHz": 1.42, "highest_NQR_line_MHz": 0.803}, "Mn": {"Vzz_1e21_V_per_m2": -1.4, "asymmetry": 0.28, "isotope": "55Mn", "quadrupole_coupling_size_MHz": 11.2, "highest_NQR_line_MHz": 3.29}}}, "ground_state": {"method": "r²SCAN", "program": "dft", "energy_above_hull_meV_per_atom": 19, "magnetic_order": "ferrimagnetic"}, "notes_on_the_results": {"notes": ["By Löwdin's projections, V's d orbitals hold 3.98 electrons, and dxy + dx²−y² − (dxz + dyz)/2 − dz² is 0.00, with z along the axis of Vzz. These counts move charge from anions to cations, so they compare only between sites with like neighbours, and to about 0.03 electron. A positive imbalance makes Vzz more positive, but uneven p orbitals, which aren't counted, often outweigh it.", "At Cr1, Cr2, Cr3, Cr4, Cr5, Cr6 and Mn, a coarser mesh of k-points may change the gradient by up to a quarter, or by 0.04 × 10²¹ V/m² where it is small.", "Where the asymmetry is near 1, Vzz's sign and axis say little."]}, "run_times": {"this_property": ["r²SCAN single point with electric field gradients, 2 runs (16 atoms, spin-polarised): 62 s (960 k-points) and 96 s (420 k-points) on 16 vCPUs.", "r²SCAN single point (16 atoms, 968 k-points, spin-polarised): 3.4 min on 16 vCPUs (Intel Xeon).", "Together these used 97 vCPU-minutes."]}}